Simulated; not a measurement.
{"formula": "MnTiVS4", "space_group": "Cm", "property": "band gap", "method": {"name": "HSE06, without phonons or spin–orbit coupling", "program": "dft", "known_error": "In our tests on 44 magnetic insulators of 3d metals, HSE06 missed the measured gap, mostly an edge of absorption, by 0.7 eV on average, and was usually too wide."}, "notes": ["Whether the gap is direct is judged in the zone of the magnetic cell, which is twice as large as the crystal's primitive cell and folds its bands.", "HSE06 can open a false gap in a magnetic chalcogenide, pnictide or intermetallic compound of V, Cr, Fe, Co or Ni that is really a metal, or make a real gap far too wide: in one of our tests three times the measured one.", "The remaining notes are on the crystal's structure and ground state.", "r²SCAN can give a metal moments that are too large, or that the real one lacks, and can choose the wrong order."], "caution": "The crystal's structure or ground state is in some doubt; see the notes after the results.", "structure": {"cell": {"a": 12.837, "b": 3.483, "c": 6.253, "beta": 117.85}, "sites": [["Mn", "2a", 0, 0, 0], ["Ti", "2a", 0.475, 0, 0.4321], ["V", "2a", 0.7369, 0, 0.7156], ["S", "2a", 0.101, 0, 0.7313], ["S", "2a", 0.3663, 0, 0.6841], ["S", "2a", 0.614, 0, 0.2809], ["S", "2a", 0.8521, 0, 0.1663]], "relaxed_in": "r²SCAN", "starting_structure": "a calculated one from the Open Quantum Materials Database"}, "values": {"band_gap_eV": 0.55, "gap_type": "indirect", "least_direct_gap_eV": 0.79}, "ground_state": {"method": "r²SCAN", "program": "dft", "energy_above_hull_meV_per_atom": 50, "band_gap_eV": 0.0, "magnetic_order": "antiferromagnetic"}, "notes_on_the_results": {"notes": ["The structure was relaxed as a metal's, since r²SCAN leaves it no gap.", "The remaining notes are on the crystal's structure and ground state.", "The crystal's relaxation moved far from the starting structure.", "The ground state's bands, in r²SCAN, touch or overlap only slightly, and that functional can close a real gap."]}, "run_times": {"this_property": ["HSE06 single point with band energies, 2 runs (14 atoms, 64 k-points, spin-polarised): 49 s (bands at 1 k-point) and 68 s (bands at 7 k-points) on 16 vCPUs (AMD EPYC).", "PBEsol+U single point (14 atoms, 18 k-points, spin-polarised): 12 s on 4 vCPUs (AMD EPYC).", "HSE06 single point (14 atoms, 64 k-points, spin-polarised): 41 s on 16 vCPUs (AMD EPYC).", "Together these used 43 vCPU-minutes."]}}